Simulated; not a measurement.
{"conductor": "NbAs (TaAs type)", "space_group": "I4_1md (109)", "shape": "a free-standing wire along [110]", "atoms_in_the_bare_cut's_repeat": "Nb4As4", "nominal_diameter_nm_at_r²SCAN's_lattice": 0.61, "series": ["The wires of NbAs (TaAs type) along [110]"], "about": "The ballistic conductance counts the channels that are open along the current, with the atoms at rest. It's the most that this perfect periodic structure could pass, with ideal contacts, and isn't a resistivity: a real line conducts far less once it's longer than a mean free path, and roughness can scatter its surface's states most.", "method": "Plane-wave PAW DFT in VASP, in r²SCAN, PBEsol, RPBE and PBEsol+SOC, at 450 eV, with the datasets As and Nb_pv, about 11 Å of vacuum and no dipole correction. The structure is r²SCAN's, and in PBEsol and RPBE it's scaled evenly to that method's own bulk volume, without being relaxed again. PBEsol+SOC adds spin–orbit coupling to PBEsol's converged potential, without further self-consistency. The self-consistent run, which gives the work function, has a Gaussian smearing of 0.06 eV, and k-points that span 60 Å or more. In its fixed potential we took the bands and their slopes at 80 k-points in r²SCAN, on a mesh that is 10 times as fine near the Fermi level. Our own script then continued each level linearly across its cell of that mesh, found the chemical potential at 300 K, and averaged the number of open channels over the electrons' energies. The bulk's values are calculated likewise, along the same direction, with our tests' finer mesh and shorter step, which may still leave them a few per cent too high. The nominal diameter and cross-section are those of a cylinder that holds the conductor's atoms at the bulk's mean volume for an atom. The excess energy is at 0 K, over as much of the bulk crystal as its atoms make. 1 fΩ m² is 10⁻¹⁵ Ω m², and one quantum is 77.5 µS.", "structure_found_by": "Of the round cuts of about this diameter through the crystal, we took the one that breaks the fewest bonds for its girth and keeps near the formula, by a count of bonds and not by DFT. It keeps r²SCAN's bulk lattice along its axis, in the shortest repeat. PBEsol relaxed all its atoms, both as cut and from a shaken start with no symmetry. The shaken one ended no lower, to within 5 meV, so r²SCAN then relaxed the other. Longer repeats and other packings weren't searched, so it needn't be the lowest form, and a real wire might reconstruct or break up. r²SCAN's relaxation has 0.1 eV of smearing, and k-points that span 40 Å or more. With those it also tried a start with parallel moments and one with mixed signs. No moment of 0.1 μB stayed that lowers the cell by 3 meV, so the final runs start with no spin. r²SCAN was also searched again with its final run's settings, from parallel and mixed moments, and the lowest settled state is taken if it's over 3 meV lower, in that method alone and with no further relaxation.", "tests": "Our sums gave free electrons' exact conductance within 1% in one, two and three dimensions, but they can miscount at a node or a small gap, usually upwards, unless the mesh there is very fine. Several metals' bulk conductances are within about 1% of those that a second code, our DFT code, gave by another method, and CoSi's and CuAl2's within 3%. A finer mesh moved most tested bulks' by at most about 1%. In six wires, of Cu, Ru, Mo, NiAl, CoSi and NbAs, a cutoff of 600 eV, 5 Å more vacuum or denser k-points in the self-consistent run moved r²SCAN's conductance by at most 1.3%, its excess energy by 0.2% and its work function by 0.09 eV (2%). Two other settings matter more. ", "lab_check": "The conductance hasn't been checked against measurements. The work functions missed our check, on 24 clean faces of ten elements, in films of 1.5 nm or more, against Derry, Kern and Worth's recommended values (as arXiv:1902.07811 quotes them). On average r²SCAN's were 0.28 eV (5.9%) off, PBEsol's 0.20 eV (4.2%) and RPBE's 0.41 eV (8.7%), mostly too low, where our mark was 5%. Their changes between faces were 38 to 43% off, against a mark of 35%, though about 89% had the right sign.", "doubts": ["Some of these results are doubtful; see the notes after them."], "results": {"r²SCAN": {"ballistic_conductance_along": {"[110]": {"in_quanta_of_2e2_over_h": 3.0, "per_area_of_the_cross_section_per_fOhm_m2": 0.804, "the_bulk's_per_fOhm_m2": 0.0521, "over_the_bulk's": 15.4, "quanta_with_the_chemical_potential_shifted_by_eV": {"-0.2": 2.98, "-0.1": 3.0, "+0.1": 3.0, "+0.2": 3.0}, "conductivity_over_the_bulk's_if_all_states_had_one_lifetime": 31.3}}, "density_of_states_at_the_chemical_potential_per_eV_and_atom_of_the_conductor": 0.289, "the_bulk's_density_of_states": 0.0445, "work_function_eV": 4.36, "excess_energy_eV_per_atom": 0.682, "excess_energy_per_nominal_surface_J_m2": 0.93}, "PBEsol": {"lengths_scaled_by": 0.9915, "ballistic_conductance_along": {"[110]": {"in_quanta_of_2e2_over_h": 3.0, "per_area_of_the_cross_section_per_fOhm_m2": 0.818, "the_bulk's_per_fOhm_m2": 0.0565, "over_the_bulk's": 14.5, "quanta_with_the_chemical_potential_shifted_by_eV": {"-0.2": 3.07, "-0.1": 3.0, "+0.1": 3.0, "+0.2": 3.0}, "conductivity_over_the_bulk's_if_all_states_had_one_lifetime": 27.6}}, "density_of_states_at_the_chemical_potential_per_eV_and_atom_of_the_conductor": 0.318, "the_bulk's_density_of_states": 0.0483, "work_function_eV": 4.33, "excess_energy_eV_per_atom": 0.823, "excess_energy_per_nominal_surface_J_m2": 1.15}, "RPBE": {"lengths_scaled_by": 1.0074, "ballistic_conductance_along": {"[110]": {"in_quanta_of_2e2_over_h": 3.0, "per_area_of_the_cross_section_per_fOhm_m2": 0.792, "the_bulk's_per_fOhm_m2": 0.0556, "over_the_bulk's": 14.2, "quanta_with_the_chemical_potential_shifted_by_eV": {"-0.2": 3.03, "-0.1": 3.0, "+0.1": 3.0, "+0.2": 3.0}, "conductivity_over_the_bulk's_if_all_states_had_one_lifetime": 28.7}}, "density_of_states_at_the_chemical_potential_per_eV_and_atom_of_the_conductor": 0.323, "the_bulk's_density_of_states": 0.0529, "work_function_eV": 4.18, "excess_energy_eV_per_atom": 0.515, "excess_energy_per_nominal_surface_J_m2": 0.7}, "PBEsol+SOC": {"lengths_scaled_by": 0.9915, "ballistic_conductance_along": {"[110]": {"in_quanta_of_2e2_over_h": 3.0, "per_area_of_the_cross_section_per_fOhm_m2": 0.818, "the_bulk's_per_fOhm_m2": 0.0474, "over_the_bulk's": 17.2, "quanta_with_the_chemical_potential_shifted_by_eV": {"-0.2": 3.06, "-0.1": 3.0, "+0.1": 3.0, "+0.2": 3.0}, "conductivity_over_the_bulk's_if_all_states_had_one_lifetime": 36.4}}, "density_of_states_at_the_chemical_potential_per_eV_and_atom_of_the_conductor": 0.319, "the_bulk's_density_of_states": 0.0473}}, "agreement_on_the_conductance_per_area": {"[110]": {"range_across_methods_as_percent_of_their_mean": 3, "it_is": "above the bulk's in every method"}}, "inside_the_wire": {"about": "In r²SCAN. The shares of the conductance along [110] weigh each state by its projections on the atoms' spheres, which favour d orbitals.", "a_bond_joins_atoms_of_the_ideal_cut_within_A": 3.16, "percent_of_the_bulk's_bonds_lost": 38, "mean_change_in_a_bond's_length_percent": 3.4, "widest_distance_across_between_nuclei_A": 4.5, "percent_of_atoms_that_lost_a_bond": 100, "percent_of_the_conductance_on_those": 100}, "structure_in_r²SCAN": {"repeat_A": [[4.9062, 0.0, 0.0]], "currents'_directions": {"[110]": [1.0, 0.0, 0.0]}, "atoms_A": [["As", 2.916, 2.869, 5.222], ["Nb", 0.759, 4.871, 8.235], ["Nb", 3.212, 2.948, 7.844], ["Nb", 0.468, 3.329, 5.968], ["As", 3.217, 5.331, 8.981], ["As", 0.462, 5.967, 5.853], ["As", 0.764, 2.233, 8.35], ["Nb", 2.921, 5.252, 6.359]]}, "notes_on_the_results": {"doubts": ["An atom moved by 1.5 Å from the ideal cut, so this has partly rebuilt itself, and may no longer have the named faces or the crystal's packing."]}, "run_times": ["r²SCAN relaxation of a bulk crystal, in VASP, 2 runs (4 atoms): 49 to 277 s each on 16 vCPUs (AMD EPYC).", "r²SCAN bands of a bulk crystal, in VASP (4 atoms): 8,225 s on 32 vCPUs (AMD EPYC).", "PBEsol relaxation of a bulk crystal, in VASP, 2 runs (4 atoms): 22 to 97 s each on 16 vCPUs (AMD EPYC, Intel Xeon).", "PBEsol bands of a bulk crystal, in VASP (4 atoms): 2,937 s on 32 vCPUs (AMD EPYC).", "RPBE relaxation of a bulk crystal, in VASP, 2 runs (4 atoms): 27 to 112 s each on 16 vCPUs (AMD EPYC, Intel Xeon).", "RPBE bands of a bulk crystal, in VASP (4 atoms): 5,113 s on 32 vCPUs (AMD EPYC).", "PBEsol bands with spin–orbit coupling of a bulk crystal, in VASP (4 atoms): 16,429 s on 32 vCPUs (AMD EPYC).", "PBEsol relaxation of a wire, in VASP, 2 runs (8 atoms): 415 to 442 s each on 16 vCPUs (AMD EPYC, Intel Xeon).", "r²SCAN relaxation of a wire, in VASP (8 atoms): 158 s on 16 vCPUs (Intel Xeon).", "r²SCAN single point of a wire, in VASP, 4 runs (8 atoms): 244 to 477 s each on 16 vCPUs (AMD EPYC, Intel Xeon).", "r²SCAN bands of a wire, in VASP (8 atoms): 808 s on 16 vCPUs (AMD EPYC).", "r²SCAN single point of a bulk crystal, in VASP (4 atoms): 190 s on 16 vCPUs (AMD EPYC).", "PBEsol bands of a wire, in VASP (8 atoms): 379 s on 16 vCPUs (AMD EPYC).", "PBEsol single point of a bulk crystal, in VASP (4 atoms): 62 s on 16 vCPUs (AMD EPYC).", "RPBE bands of a wire, in VASP (8 atoms): 248 s on 16 vCPUs (AMD EPYC).", "RPBE single point of a bulk crystal, in VASP (4 atoms): 64 s on 16 vCPUs (AMD EPYC).", "PBEsol bands with spin–orbit coupling of a wire, in VASP (8 atoms): 1,766 s on 16 vCPUs (AMD EPYC)."]}